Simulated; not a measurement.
{"formula": "LaOBr", "space_group": "P4/nmm", "property": "relaxed structure and ground state", "method": {"name": "r²SCAN+rVV10", "program": "dft", "in_general": "The crystal is relaxed with density functional theory in a plane-wave PAW code, using r²SCAN+rVV10, with spin. That is r²SCAN, a meta-GGA functional, with the nonlocal rVV10 term for dispersion forces. DFT starts from a learned potential's guess (PET-MAD or PET-OMat) where that lies near the starting structure, and from the starting structure too where the guess goes far. A few collinear magnetic orders are tried wherever a moment survives, and the relaxation keeps the starting symmetry unless such an order lowers it. All this is at 0 K, for perfectly ordered crystals, without zero-point energy, spin–orbit coupling or a Hubbard U."}, "values": {"volume_Å3_per_atom": 21.21, "density_g_per_cm3": 6.13, "formation_energy_eV_per_atom": -3.334, "cohesive_energy_eV_per_atom": 6.19, "band_gap_eV": 4.18, "least_direct_gap_eV": 4.18, "magnetic_order": "none"}, "structure": {"origin_choice": 2, "cell": {"a": 4.144, "c": 7.41}, "sites": [["La", "2c", 0.25, 0.25, 0.1614], ["O", "2a", 0.75, 0.25, 0], ["Br", "2c", 0.25, 0.25, 0.6374]], "relaxed_in": "r²SCAN+rVV10", "starting_structure": "a measured one from the Crystallography Open Database", "before_relaxation": {"space_group": "P4/nmm", "origin_choice": 2, "cell": {"a": 4.159, "c": 7.392}, "sites": [["La", "2c", 0.25, 0.25, 0.1622], ["O", "2a", 0.75, 0.25, 0], ["Br", "2c", 0.25, 0.25, 0.6349]]}}, "measured": ["Measured at an unlisted temperature: a = 4.159 Å and c = 7.392 Å (Haeuseler and Jung, Materials Research Bulletin 21, 1291, 1986; COD 1530049). The relaxed volume is 0.5% smaller. In the measured cell, the relaxed fractional coordinates put every atom within 0.02 Å of its measured place."], "notes_on_the_results": {"notes": ["Relaxed LaOBr: space group P4/nmm, 6 atoms in the primitive cell, 21.21 Å³ per atom, 6.13 g/cm³", "Neighbours: La has 4 O at 2.39 Å and 5 Br (4 at 3.29 and 1 at 3.53 Å) [1 more Br at 3.88 Å]. O has 4 La at 2.39 Å. Br has 5 La (4 at 3.29 and 1 at 3.53 Å). The shortest La–La distance is 3.78 Å.", "Formation energy: −3.334 eV per atom, from double hcp La (space group P6_3/mmc), O₂ molecules and solid Br₂ (space group Cmce).", "Magnetism: no moments survive from a start with parallel spins.", "Band gap (r²SCAN+rVV10): 4.18 eV, direct, at Γ."]}, "run_times": {"this_calculation": ["r²SCAN+rVV10 single point, 2 runs (6 atoms): 6 s (294 k-points) and 8 s (64 k-points, spin-polarised) on 4 vCPUs.", "r²SCAN+rVV10 relaxation (6 atoms, 64 k-points, 7 steps): 11 s on 4 vCPUs (Intel Xeon).", "r²SCAN+rVV10 single point with band energies, 2 runs (6 atoms, 64 k-points): 3 s (bands at 3 k-points) and 12 s (bands at 66 k-points) on 4 vCPUs.", "Together these used 2.7 vCPU-minutes."]}}